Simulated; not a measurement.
{"formula": "Zn4Te3Se", "space_group": "P-43m", "property": "vacancy", "of": {"defect": "Zn vacancy", "charge": 0}, "method": {"name": "r²SCAN+rVV10 supercell, relaxed in a fixed cell", "program": "dft", "known_error": "In 25 pure metals the vacancy's energy was 0.3 eV from the measured one on average and up to 1.1 eV off, and five vacancies other than O's in compounds with a gap were 0.2 to 1.1 eV too low; no alloy or metallic compound was checked, and of magnetic compounds only two oxides, whose O vacancies were 0.3 and 0.9 eV too high."}, "notes": ["It is in a supercell of 64 atoms that repeats every 11.9 Å.", "In the compound the chemical potential of Zn is at most its element's, and wherever it is lower, the vacancy costs less by as much.", "A hybrid might put the form with bonded anions lowest, since a functional without exact exchange favours holes that are spread out. HSE with 34.5% exact exchange and spin–orbit coupling puts the Te–Te pair of CdTe's Cd vacancy 0.52 eV under the tetrahedral form (Kavanagh et al., arXiv:2103.00984).", "This functional tends to spread holes that may really be localised, with a distortion and a deep level, and no starting structure was made to localise a single one.", "Only the neutral defect was calculated, though in a crystal with a gap a charged one may cost less.", "The values leave out spin–orbit coupling.", "The remaining notes are on the crystal's structure and ground state.", "The gap in r²SCAN+rVV10 is typically 20 to 30% too narrow, by our tests.", "With spin–orbit coupling a gap in r²SCAN+rVV10 is usually too narrow, so it needn't be nearer the real one than the gap without."], "caution": "Some of these results are doubtful; see the notes after them.", "values": {"formation_energy_with_its_atom_put_in_its_element_eV": 2.62, "the_same_with_no_atom_moved_eV": 2.9, "element_as": "hcp Zn (space group P6_3/mmc)", "change_of_net_moment_muB": null}, "structure": {"cell": {"a": 5.974}, "sites": [["Zn", "4e", 0.2406, 0.2406, 0.2406], ["Te", "3c", 0, 0.5, 0.5], ["Se", "1a", 0, 0, 0]], "relaxed_in": "r²SCAN+rVV10", "starting_structure": "an ordered model of a disordered alloy, made by putting other elements into a structure from the Materials Project or the Crystallography Open Database and relaxing it with the learned potential PET-OMat"}, "ground_state": {"method": "r²SCAN+rVV10", "program": "dft", "energy_above_hull_meV_per_atom": 18, "magnetic_order": "none"}, "notes_on_the_results": {"notes": ["The energy with no atom moved is rough, since it adds the gain by relaxing as found on the relaxation's coarser k-points.", "Relaxing moves the nearest atoms: 1 Se by 0.05 Å inwards; 3 Te by 0.19 Å inwards.", "It has a moment of 0.58 μB. This cell's electrons don't divide between the spins in whole numbers, as a lone defect's would, so its moment is unsure. The crystal's gap in r²SCAN+rVV10 is 1.58 eV, and the vacancy leaves 2.0 holes in the valence band or near it. Electrons or holes crowd the band of so small a cell, and an estimate of that, 0.06 eV, has been taken off the energy.", "The final run's finer k-points raised the vacancy's energy by 0.11 eV, which is included. A learned potential (PET-OMat) gave DFT its first guess, and found no other low minimum by pushing the atoms around this vacancy. Two further starting structures for DFT had a new bond between two of the vacancy's anions. Those gave no clearly lower form. Also relaxed: the same site from a starting structure with bonded anions, 0.42 eV higher (its largest move is Te's 0.67 Å and its shortest new contact is Te–Te at 2.88 Å); the same site from a starting structure with bonded anions, 0.91 eV higher (its largest move is Te's 0.80 Å and its shortest new contact is Se–Te at 2.67 Å)."]}, "run_times": {"this_property": ["The learned potential PET-OMat, relaxations of a supercell with a vacancy (63 atoms, 1 defect position): 28 s on 16 vCPUs (AMD EPYC).", "r²SCAN+rVV10 relaxation in a fixed cell, 5 runs (4 k-points): from 18 s (63 atoms, 4 steps) to 51 s (63 atoms, 7 steps) on 16 vCPUs (AMD EPYC), summing to 2.5 min.", "r²SCAN+rVV10 single point, 8 runs (63 atoms, spin-polarised): from 26 s (4 k-points) to 1.8 min (3×3×3 k-mesh) on 16 vCPUs (AMD EPYC), summing to 6.3 min.", "r²SCAN+rVV10 single point (8 atoms, 6×6×6 k-mesh): 10 s on 4 vCPUs (AMD EPYC).", "Together these used 2.5 vCPU-hours.", "Its runs, timed or not, include those on the perfect crystal, but not any shared ones behind its element's energy."]}}